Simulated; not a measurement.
{"formula": "ZrCo3B", "space_group": "Pm-3m", "property": "electric field gradients and quadrupole couplings", "method": {"name": "r²SCAN", "program": "dft", "known_error": "In our tests on 74 crystals, none a known magnet or with a U, 83 quadrupole couplings lay typically 10% from the measured ones, but small ones can be far off, and in four salts with nearly degenerate d orbitals Fe's Mössbauer splittings were mostly 1.6 to 3 times too large."}, "notes": ["The gradients are for atoms at rest. Vzz is the tensor's principal value of largest size. A coupling is the size of eQVzz/h, for the isotope's tabulated quadrupole moment Q (Stone, IAEA, INDC(NDS)-0833, 2021).", "The gradients are those of the magnetic state, whose order, uneven filling of the orbitals or slight distortion can give a site a gradient or an asymmetry that the structure's symmetry forbids. Where it makes a site's atoms differ, the largest is given. An NQR line leaves out the hyperfine field of that order, which would split it.", "The remaining notes are on the crystal's structure and ground state.", "r²SCAN puts the magnetic metals Cr, Fe and Co too low in energy beside many of their compounds, so one that has been made can seem unstable, most of all where that element is among its competing phases.", "r²SCAN can give a metal moments that are too large, or that the real one lacks, and can choose the wrong order."], "caution": "Some of these results are doubtful; see the notes after them.", "structure": {"cell": {"a": 3.863}, "sites": [["Zr", "1a", 0, 0, 0], ["Co", "3c", 0, 0.5, 0.5], ["B", "1b", 0.5, 0.5, 0.5]], "relaxed_in": "r²SCAN", "starting_structure": "a calculated one from the Alexandria database"}, "values": {"sites": {"Zr": {"Vzz_1e21_V_per_m2": 2.13, "asymmetry": 0.0, "isotope": "91Zr", "quadrupole_coupling_size_MHz": 9.05, "highest_NQR_line_MHz": 2.71}, "Co": {"Vzz_1e21_V_per_m2": -1.75, "asymmetry": 0.68, "Vzz_axis": "at 19° to its shortest bond (to B)", "isotope": "59Co", "quadrupole_coupling_size_MHz": 17.8, "highest_NQR_line_MHz": 3.62}, "B": {"Vzz_1e21_V_per_m2": 0.16, "asymmetry": 0.0, "isotope": "11B", "quadrupole_coupling_size_MHz": 0.154, "highest_NQR_line_MHz": 0.077}}}, "ground_state": {"method": "r²SCAN", "program": "dft", "energy_above_hull_meV_per_atom": 140, "magnetic_order": "antiferromagnetic"}, "notes_on_the_results": {"notes": ["By Löwdin's projections, Co's d orbitals hold 7.90 electrons, and dxy + dx²−y² − (dxz + dyz)/2 − dz² is +0.18, with z along the axis of Vzz. These counts move charge from anions to cations, so they compare only between sites with like neighbours, and to about 0.03 electron. A positive imbalance makes Vzz more positive, but uneven p orbitals, which aren't counted, often outweigh it.", "At Zr and B, a coarser mesh of k-points may change the gradient by up to a quarter, or by 0.04 × 10²¹ V/m² where it is small.", "The remaining notes are on the crystal's structure and ground state.", "In its magnetic order, a distortion strains the crystal by up to 2.4%, which is averaged out in the structure that is given."]}, "run_times": {"this_property": ["r²SCAN single point with electric field gradients, 2 runs (10 atoms, spin-polarised): 34 s (12×12×12 k-mesh) and 47 s (15×15×15 k-mesh) on 16 vCPUs (AMD EPYC).", "r²SCAN single point (10 atoms, 9×9×9 k-mesh, spin-polarised): 26 s on 16 vCPUs (AMD EPYC).", "Together these used 29 vCPU-minutes."]}}